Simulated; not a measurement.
{"formula": "Y5GaSe5", "space_group": "C2/m", "property": "optical response and colour of a metal", "method": {"name": "r²SCAN+rVV10", "program": "dft", "known_error": "In our tests on 21 metals, its reflectance near 633 nm missed the measured one by 4 percentage points in the median, but by 19 to 28 in copper, TiN and AuAl₂, and in an earlier test by 38 in VN."}, "notes": ["The spectrum is that of independent particles, without local fields or spin–orbit coupling. The free electrons' damping isn't calculated, but taken as 0.1 eV. The transitions between bands are smeared by 0.1 eV, and their lifetimes, which would smooth peaks and dips, are left out.", "A reflectance is a flat surface's at normal incidence, and the colour is that of its mirror reflection in daylight. They and ε are means over polarisations. The film is free-standing and has that mean ε, and the sunlight is AM1.5G. The sphere is far smaller than the wavelength, and a value for a range is a mean over photon energy. The dip is the lowest clear local minimum from 390 to 750 nm, and its place is only rough."], "values": {"unscreened_plasma_energy_of_free_electrons_eV": null, "polarisation_of_plasmon_and_onset": "none, as they are those of the mean ε", "lowest_plasmon_eV": null, "interband_onset_eV": null, "reflectance_percent": {"450 nm": 27, "550 nm": 24, "633 nm": 23, "650 nm": 24}, "permittivity_at_633_nm": {"ε1": 5.5, "ε2": 4.5}, "dip_in_reflectance": {"wavelength_nm": 610, "reflectance_percent": 23}, "interband_ε2": {"0.5 eV": 18, "0.75 eV": 14, "1 eV": 11, "1.25 eV": 9.2, "1.5 eV": 6.2, "2 eV": 4.4, "3 eV": 6.1, "5 eV": 6.2}, "colour_CIELAB": {"L*": 56, "a*": 1, "b*": -4, "C*": 4}, "sunlight_absorbed_by_an_opaque_piece_percent": 70, "daylight_through_a_10_nm_film_percent": 61, "width_of_hyperbolic_range_eV": 0.0, "absorption_of_a_small_sphere_in_water_um2_per_um3": {"400 to 700 nm": 10, "700 to 1350 nm": 9.1}, "mean_interband_ε2_from_800_to_2500_nm": 11}, "structure": {"cell": {"a": 12.989, "b": 5.754, "c": 8.146, "beta": 108.41}, "sites": [["Y", "2a", 0, 0, 0], ["Y", "4i", 0.3377, 0, 0.6689], ["Y", "4i", 0.341, 0, 0.1712], ["Ga", "2b", 0, 0.5, 0], ["Se", "2d", 0, 0.5, 0.5], ["Se", "4i", 0.1705, 0, 0.837], ["Se", "4i", 0.1729, 0, 0.3345]], "relaxed_in": "r²SCAN+rVV10", "starting_structure": "a calculated one from the Alexandria database"}, "ground_state": {"method": "r²SCAN+rVV10", "program": "dft", "energy_above_hull_meV_per_atom": 43, "magnetic_order": "none"}, "notes_on_the_results": {"notes": ["In this method it is a semimetal, whose few free carriers depend on how the Fermi level is smeared. Their plasma energy comes out about 1.1 eV (1.2 at 32° from c, 1.0 along b and 1.0 at 51° from a), which is too rough to count as a value, and the plasmon gets none either.", "Up to 8 eV, the mean ε₂ of the transitions between bands has a local peak of 7.1 at 4.6 eV. It is already over 1 at 0.3 eV, the lowest energy that is looked at, so no onset is given.", "At 633 nm, depending on the polarisation, the reflectance runs from 20 to 27%, a contrast of 7 points.", "Between 0.5 and 5 eV, a small sphere of it in water absorbs with its most prominent peak at 1.50 eV, where its cross-section for each volume is 12 μm² per μm³ and ε is 0.82 + 7.4i for the polarisation that absorbs most. By 5 eV that cross-section has risen further, to 39. The sphere's plasmon needs ε₁ near −3.5 and a small ε₂.", "From 6.94 eV to 7.74 eV, ε₁ is negative for one polarisation and positive for another. But to count as hyperbolic it has to be larger in size than ε₂ in both, and no such range is 0.05 eV wide. Within that stretch it comes nearest at 7.36 eV, where ε is −0.58 + 6.4i at 14° from a and 0.53 + 5.8i along b."]}, "run_times": {"this_property": ["r²SCAN+rVV10 single point with independent-particle optics (11 atoms, 240 k-points, 120-point k-mesh for the optics, 181 bands, k·p interpolation between the k-points): 48 s on 16 vCPUs (AMD EPYC)."]}}